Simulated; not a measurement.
{"formula": "Mg5Pd2Ga5", "space_group": "C2/m", "property": "Bader charges", "method": {"name": "r²SCAN, with Bader's analysis of the density", "program": "our DFT code", "known_error": "In our tests on over 100 crystals, our DFT code's and VASP's mean charges of an element differed by 0.01 e in the median, and by about 0.3 e at most, in perchlorates, where our DFT code's match a calculation with all the electrons."}, "notes": ["Sites are numbered by element in the order of the structure's list, and are given only where an element's atoms differ by 0.05 e or more.", "A Bader charge is not an oxidation state: in a salt it's usually smaller, and in an alloy it also counts how the atoms share the space.", "Our own script averages the atoms' charges, and gives any maximum of the density on a bond between two like atoms of a non-metal or metalloid to those atoms.", "Electrons between the atoms, as in an electride, count as an atom's unless the density has a maximum there."], "structure": {"cell": {"a": 14.011, "b": 4.337, "c": 9.418, "beta": 130.91}, "sites": [["Mg", "2a", 0, 0, 0], ["Mg", "4i", 0.1237, 0, 0.8288], ["Mg", "4i", 0.1729, 0, 0.5229], ["Pd", "4i", 0.3547, 0, 0.9195], ["Ga", "2d", 0, 0.5, 0.5], ["Ga", "4i", 0.2656, 0, 0.2277], ["Ga", "4i", 0.4429, 0, 0.7352]], "relaxed_in": "r²SCAN", "starting_structure": "a calculated one from the Alexandria database"}, "values": {"mean_charges_e": {"Mg": 1.54, "Pd": -1.64, "Ga": -0.89}, "charges_of_unlike_sites_e": {"Mg1": 1.59, "Mg2": 1.56, "Mg3": 1.5, "Ga1": -0.78, "Ga2": -0.52, "Ga3": -1.31}, "mean_basin_volumes_Å3": {"Mg": 6.8, "Pd": 26.3, "Ga": 25.9}}, "ground_state": {"method": "r²SCAN", "program": "our DFT code", "energy_above_hull_meV_per_atom": 25, "magnetic_order": "none"}, "run_times": {"this_property": ["Our DFT code, r²SCAN single point with Bader charges (12 atoms, 432 k-points): 19 s on 16 vCPUs (AMD EPYC)."]}}